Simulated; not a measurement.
{"formula": "Zn(NH3)2Cl", "space_group": "C2/c", "property": "relaxed structure and formation energy", "method": {"name": "r²SCAN+rVV10", "program": "dft", "known_error": "On molecular and organic crystals with hydrogen in our tests, none with a Hubbard U, it put 14 formation energies 0.1 eV per atom below their measured enthalpies, and made volumes 5% too small, on average. Its competing phases and elements may have used any of our builds. Put on one zero, their energies agreed within 0.13 meV per atom in nine of ten, but about one magnetic run in fifty ended in another state."}, "notes": ["A learned potential took the relaxation's first steps, and DFT finished it. No distortion of lower symmetry was looked for, except any that an order of spins or orbitals brings, so the crystal may be unstable against one.", "The hull is built from a list of measured and predicted phases of these elements, in the same method. Most of those were relaxed by a learned potential and then loosely by DFT, which in a few left the potential's cell as it was.", "The formation energy leaves out zero-point energy, which matters with so much hydrogen, and in our tests those of compounds rich in N–H bonds lay 0.06 to 0.19 eV per atom below their measured enthalpies.", "A label such as H1 counts that element's sites, in the structure's order.", "The formation energy is relative to hcp Zn, N₂ molecules, H₂ molecules and Cl₂ molecules.", "Our list of phases has no other structure of this formula, so none was compared."], "caution": "Some of these results are doubtful; see the notes after them.", "structure": {"cell": {"a": 8.863, "b": 15.675, "c": 3.631, "beta": 111.94}, "sites": [["Zn", "4e", 0, 0.0595, 0.25], ["N", "8f", 0.1828, 0.1456, 0.4626], ["H", "8f", 0.1323, 0.1997, 0.5295], ["H", "8f", 0.2182, 0.3687, 0.2883], ["H", "8f", 0.2658, 0.3353, 0.7329], ["Cl", "4e", 0, 0.6993, 0.25]], "relaxed_in": "r²SCAN+rVV10", "before_relaxation": {"source": "a calculated one from the Alexandria database", "space_group": "C2/c", "cell": {"a": 8.714, "b": 15.981, "c": 3.859, "beta": 111.09}, "sites": [["Zn", "4e", 0, 0.0582, 0.25], ["N", "8f", 0.1852, 0.1437, 0.4913], ["H", "8f", 0.1302, 0.1978, 0.5392], ["H", "8f", 0.226, 0.3713, 0.2568], ["H", "8f", 0.2458, 0.3391, 0.666], ["Cl", "4e", 0, 0.6953, 0.25]]}}, "values": {"formation_energy_eV_per_atom": -0.504, "energy_above_hull_meV_per_atom": 70, "cohesive_energy_eV_per_atom": 3.16, "band_gap_eV": 0.0, "states_at_fermi_level_per_eV_per_atom": 0.04, "unenhanced_sommerfeld_coefficient_mJ_per_K2_per_mol_of_atoms": 0.08, "density_g_per_cm3": 1.91, "volume_Å3_per_atom": 11.7, "magnetic_order": "none", "dimensions_of_bonding": 1, "is_polar": false, "nearest_neighbours_Å": {"N–H": 1.02, "Zn–N": 2.03, "H–Cl": 2.28}, "neighbours": {"Zn": "2 N at 2.03 Å (96° apart) and 2 Zn at 2.60 Å", "N": "3 H (2 at 1.02 and 1 at 1.03 Å) and 1 Zn at 2.03 Å", "H1": "1 N at 1.03 Å, facing 1 Cl at 2.28 Å (N–H···Cl 168°)", "H2": "1 N at 1.02 Å, facing 1 Cl at 2.42 Å (N–H···Cl 141°)", "H3": "1 N at 1.02 Å, facing 1 Cl at 2.44 Å (N–H···Cl 140°)", "Cl": "2 H at 2.28 Å (92° apart)"}, "lowest_mixture_of_other_formulas": [{"formula": "Zn2(NH3)2(NH2)3Cl", "space_group": "P2_12_12", "share_of_atoms": 0.5, "formation_energy_eV_per_atom": -0.512, "structure_is_from": "OQMD"}, {"formula": "Zn(NH3)2Cl2", "space_group": "Ima2", "share_of_atoms": 0.412, "formation_energy_eV_per_atom": -0.771, "structure_is_by_analogy": true}, {"formula": "H2", "space_group": "I4/mmm", "share_of_atoms": 0.075, "formation_energy_eV_per_atom": -0.004, "structure_is_from": "the Materials Project"}, {"formula": "Zn", "share_of_atoms": 0.013}], "energy_above_that_mixture_meV_per_atom": 70}, "notes_on_the_results": {"notes": ["The states at the Fermi level are averaged over about 0.1 eV. Its bands overlap so little that this average may be what gives it most of them, so they and the Sommerfeld coefficient are only rough.", "The strongest bonds, judged by their lengths, form chains and single Cl atoms, and the shortest contact between those is H–Cl at 2.28 Å. Between atoms other than H it is N–Cl at 3.28 Å.", "No lower state came from starting with parallel spins.", "Any gap is under 0.05 eV, as the valence and conduction bands touch or nearly do.", "Its bands, in r²SCAN+rVV10, touch or overlap only slightly, and that functional can close a real gap."]}, "run_times": {"relaxation_and_ground_state": ["The learned potential PET-MAD, first guess at the structure, which DFT may not use (20 atoms): 13 s on 4 vCPUs (Intel Xeon).", "r²SCAN+rVV10 single point, 4 runs (20 atoms): from 6 s (160 k-points, light settings) to 15 s (160 k-points, spin-polarised, light settings) on 16 vCPUs (Intel Xeon), summing to 36 s.", "r²SCAN+rVV10 relaxation, 2 runs (20 atoms): 15 s (384 k-points, 4 steps) and 25 s (160 k-points, 9 steps) on 16 vCPUs (Intel Xeon).", "r²SCAN+rVV10 single point with band energies, 2 runs (20 atoms, 192 k-points): 7 s (bands at 17 k-points) and 13 s (bands at 320 k-points) on 16 vCPUs (Intel Xeon).", "Together these used 26 vCPU-minutes."]}}